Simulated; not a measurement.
{"formula": "Pd3Te2", "space_group": "Cmcm", "property": "phonon spectrum", "method": {"name": "harmonic phonons by finite displacements in r²SCAN", "program": "The DFT code for the forces and phonopy 4.13 for the interpolation, with our own scripts for the force constants and sums", "known_error": "In our tests on crystals that r²SCAN makes metals without moments, the entropy at 298 K was typically 2% from the measured one and at worst 13% too low (13 crystals), the highest optical frequency at Γ, without any longitudinal shift, typically 4% and at worst 14% (14), and the zone's boundary wasn't tested."}, "notes": ["The force constants are from frozen waves at 14 distinct wavevectors, on a superlattice that is at least 15 Å across.", "The electrons are smeared by 0.15 eV, which weakens any anomaly that comes from the Fermi surface.", "The sums over the modes are given whether or not the crystal survives to each temperature, and leave out anharmonicity, thermal expansion and the electrons' part.", "The k-points can move a metal's low modes far: in our tests a denser mesh raised one by half in one metal, and made a large imaginary one real in another.", "An instability that the Fermi surface causes between the calculated wavevectors could be missed, as could a weak one to a uniform strain.", "The Debye temperature is that of a Debye spectrum with the same mean frequency, and can lie far from the usual one, which rests on the sound waves.", "The dispersion's lines are in the reciprocal axes of the conventional cell, and run from Γ up to the wave that doubles the primitive cell. A point with * is interpolated, which is least sure for the lowest branches, and can make a real mode imaginary.", "Wavevectors q are in the reciprocal axes of the conventional cell. After ≡ comes the shortest equivalent one.", "The values leave out spin–orbit coupling.", "The remaining notes are on the crystal's structure and ground state.", "A real form can lie above another if it is made at high pressure or temperature. DFT can also misrank two forms, as r²SCAN puts rutile above anatase, and hcp Co above bcc."], "structure": {"cell": {"a": 3.895, "b": 12.776, "c": 7.969}, "sites": [["Pd", "4c", 0, 0.4666, 0.25], ["Pd", "8f", 0, 0.3371, 0.5684], ["Te", "4a", 0, 0, 0], ["Te", "4c", 0, 0.2587, 0.25]], "relaxed_in": "r²SCAN", "starting_structure": "a calculated one from the Materials Project"}, "values": {"has_imaginary_modes": false, "highest_frequency_cm-1": 178, "optical_frequencies_at_gamma_cm-1": [41, 44, 61, 65, 70, 75, 75, 81, 89, 90, 93, 104, 105, 110, 117, 117, 120, 125, 128, 133, 141, 144, 144, 156, 163, 171, 178], "frequencies_at_zone_boundary_cm-1": {"q = (0, 0, 1/2)": [30, 30, 36, 36, 58, 58, 77, 77, 81, 81, 81, 81, 91, 91, 95, 95, 106, 106, 112, 112, 121, 121, 130, 130, 143, 143, 164, 164, 174, 174], "q = (1, 0, 0) ≡ (0, 1, 0)": [33, 36, 37, 40, 40, 63, 63, 71, 82, 84, 89, 89, 89, 91, 94, 98, 104, 108, 114, 121, 125, 134, 142, 142, 144, 145, 148, 166, 171, 176], "q = (1, 0, 1/2) ≡ (0, 1, 1/2)": [36, 36, 53, 53, 53, 53, 62, 62, 80, 80, 90, 90, 97, 97, 98, 98, 105, 105, 110, 110, 120, 120, 129, 129, 143, 143, 166, 166, 173, 173], "q = (1/2, 1/2, 0)": [43, 49, 54, 58, 62, 65, 72, 79, 82, 82, 86, 89, 92, 99, 99, 101, 103, 109, 118, 120, 125, 134, 137, 142, 146, 157, 161, 164, 168, 178], "q = (1/2, 1/2, 1/2)": [50, 50, 62, 62, 65, 65, 75, 75, 80, 80, 82, 82, 97, 97, 99, 99, 101, 101, 104, 104, 117, 117, 144, 144, 156, 156, 165, 165, 172, 172]}, "dispersion_cm-1": {"(ζ, 0, 0)": {"ζ = 0": [0, 0, 0, 41, 44, 61, 65, 70, 75, 75, 81, 89, 90, 93, 104, 105, 110, 117, 117, 120, 125, 128, 133, 141, 144, 144, 156, 163, 171, 178], "ζ = 1/2": [45, 47, 53, 55, 60, 67, 72, 80, 81, 82, 86, 91, 93, 95, 99, 104, 104, 111, 116, 120, 124, 135, 135, 141, 148, 155, 162, 163, 169, 176], "ζ = 1": [33, 36, 37, 40, 40, 63, 63, 71, 82, 84, 89, 89, 89, 91, 94, 98, 104, 108, 114, 121, 125, 134, 142, 142, 144, 145, 148, 166, 171, 176]}, "(0, ζ, 0)": {"ζ = 0": [0, 0, 0, 41, 44, 61, 65, 70, 75, 75, 81, 89, 90, 93, 104, 105, 110, 117, 117, 120, 125, 128, 133, 141, 144, 144, 156, 163, 171, 178], "ζ = 1/2": [20, 22, 34, 46, 48, 50, 64, 70, 73, 79, 83, 89, 91, 92, 95, 106, 106, 111, 119, 120, 125, 133, 134, 143, 144, 145, 152, 165, 170, 177], "ζ = 1": [33, 36, 37, 40, 40, 63, 63, 71, 82, 84, 89, 89, 89, 91, 94, 98, 104, 108, 114, 121, 125, 134, 142, 142, 144, 145, 148, 166, 171, 176]}, "(0, 0, ζ)": {"ζ = 0": [0, 0, 0, 41, 44, 61, 65, 70, 75, 75, 81, 89, 90, 93, 104, 105, 110, 117, 117, 120, 125, 128, 133, 141, 144, 144, 156, 163, 171, 178], "ζ = 1/4*": [17, 18, 40, 42, 45, 56, 68, 68, 75, 77, 87, 89, 90, 91, 104, 105, 105, 107, 109, 121, 124, 125, 132, 134, 141, 144, 159, 165, 172, 177], "ζ = 1/2": [30, 30, 36, 36, 58, 58, 77, 77, 81, 81, 81, 81, 91, 91, 95, 95, 106, 106, 112, 112, 121, 121, 130, 130, 143, 143, 164, 164, 174, 174]}}, "density_of_states": {"bin_width_cm-1": 10, "percent_of_modes": [0, 0, 1, 3, 6, 7, 7, 7, 11, 10, 11, 5, 8, 4, 4, 5, 7, 5]}, "mean_frequency_cm-1": 103, "mean_frequency_by_element_cm-1": {"Pd": 99, "Te": 109}, "debye_temperature_of_the_mean_frequency_K": 197, "widest_gap_cm-1": 0, "zero_point_energy_meV_per_atom": 19.1, "vibrational_free_energy_meV_per_atom": {"50 K": 18, "100 K": 11, "200 K": -19, "298 K": -60, "600 K": -230, "1000 K": -516}, "vibrational_entropy_J_per_K_mol_atoms": {"50 K": 7.8, "100 K": 19.7, "200 K": 35.2, "298 K": 44.8, "600 K": 62.0, "1000 K": 74.7}, "isochoric_heat_capacity_J_per_K_mol_atoms": {"50 K": 13.1, "100 K": 20.6, "200 K": 23.7, "298 K": 24.4, "600 K": 24.8, "1000 K": 24.9}, "isochoric_specific_heat_at_298_K_J_per_g_K": 0.212, "mean_on_site_force_constant_N_per_m": {"Pd": 70, "Te": 102}, "rms_displacement_along_one_axis_at_298_K_Å": {"Pd": 0.113, "Te": 0.1}, "rms_displacement_along_one_axis_at_0_K_Å": {"Pd": 0.044, "Te": 0.039}, "rms_displacement_by_axis_at_298_K_Å": {"Pd": {"a": 0.128, "b": 0.106, "c": 0.103}, "Te": {"a": 0.101, "b": 0.101, "c": 0.099}}}, "ground_state": {"method": "r²SCAN", "program": "dft", "energy_above_hull_meV_per_atom": 63, "magnetic_order": "none"}, "notes_on_the_results": {"notes": ["The zone's boundary is listed only where a wave doubles the cell. The softest mode there has 61% of its kinetic energy on Pd and 39% on Te, and moves the atoms mostly along a. Pd moves furthest.", "The spectrum has no gap wider than 6 cm⁻¹.", "The remaining notes are on the crystal's structure and ground state.", "The crystal lies 63 meV per atom above another structure of this formula, one from OQMD in space group R32."]}, "run_times": {"this_property": ["r²SCAN single point, 100 runs: from 26 s (10 atoms, 640 k-points) to 6.1 min (40 atoms, 160 k-points) on 16 vCPUs (AMD EPYC), summing to 5.0 h.", "phonopy, phonon spectrum and thermal properties from given force constants (10 atoms): 2 s on 4 vCPUs (Intel Xeon).", "phonopy, phonon density of states from given force constants (10 atoms): 2 s on 4 vCPUs (Intel Xeon).", "phonopy, phonon dispersion from given force constants (10 atoms): 1 s on 4 vCPUs (Intel Xeon).", "Together these used 80 vCPU-hours."]}}